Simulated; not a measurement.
{"material": "amorphous Si₇₃C₂₇ at 2.174 g/cm³", "family": "covalent amorphous films", "design": {"base": "Si", "second": "C", "second_percent": 27, "third": null, "third_percent": 0, "fourth": null, "fourth_percent": 0, "packing": 89}, "nominal_atomic_percent": {"C": 27.0, "Si": 73.0}, "method": "One cell of this glass, which learned potentials quenched from the melt and DFT then relaxed. One cell's values scatter about the glass's. Springs hindered gas molecules from forming while it was hot, and where there is Si they also hinder any O from bonding to C or H. The density is an input. So fast a quench leaves far more dangling bonds than a real film has, and the composition may really crystallise or unmix. VASP then calculated the cells in r²SCAN+rVV10 at one k-point, without spin. A cell counts as relaxed if no force is over 0.15 eV/Å. A learned potential proposes how the ions follow a strain or a field, and directions in which it slides are pinned. That can leave one cell's modulus a fifth too high. The moduli are Voigt's averages, an upper bound. Neighbours are counted within 0.4 Å of the sum of their covalent radii but not across four-membered rings, and their means are over the atoms other than hydrogen. The mean bond length averages each kind of bond's median, and leaves out bonds to hydrogen. The formation energy is from the elements' crystals and molecules, whose runs had their own cutoff and k-meshes, with no correction. The electrons' responses are plain r²SCAN's. The spectrum is of independent electrons on a finer mesh, with the empty bands raised by HSE06's shift. The index is at 633 nm, from ε∞ in a finite field, with that spectrum's dispersion. A defect's absorption can pull a cell's index below √ε∞.", "check_against_measurements": {"summary": "Against measurements on deposited films, at their measured densities, this method's mean error, and its root-mean-square error in a change, were: Young's modulus 15% high and 31% (9 cases, and 4 with no value); index 31% high and 76% (10 cases, and 7 with no value); dielectric constant κ 4% low and 23% (13 cases, and 1 with no value). Over amorphous materials of all sorts, they were 1% high and 2% for 50 bond lengths, and 1% high and 13% for 53 coordination numbers. The index did no better than predicting no change. No formation energy or thermal conductivity was compared.", "properties": {"Young's modulus": {"bar": "missed, with an error in a change of 31%, against a bar of 22% and 143% for predicting no change", "least_change_taken_as_resolved": "37%"}, "dielectric constant κ": {"bar": "missed, with an error in a change of 23%, against a bar of 15% and 40% for predicting no change", "least_change_taken_as_resolved": "27%"}, "mean bond length": {"bar": "missed, with an error in a change of 2.7% among films, against a bar of 2% and 22% for predicting no change", "least_change_taken_as_resolved": "4%"}, "mean coordination number": {"bar": "missed, with an error in a change of 13% (15% among films), against a bar of 10% and 69% for predicting no change", "least_change_taken_as_resolved": "17%"}}, "failed": {"refractive index": "an error in a change of 76%, against a bar of 3.5% and 18% for predicting no change"}}, "atoms_in_the_cell": {"C": 27, "Si": 73}, "density_g_per_cm3": 2.174, "youngs_modulus_gpa": 118.304, "mean_coordination": 3.78, "mean_bond_length_angstrom": 2.156, "formation_energy_ev_per_atom": 0.373, "pressure_gpa": -7.095, "bulk_modulus_gpa": 57.328, "shear_modulus_gpa": 51.167, "failures": [], "structure_from_the_learned_potential": {"cubic_cell_side_angstrom": 12.195, "positions_angstrom": {"C": [[0.865, 1.558, 4.817], [6.726, 9.366, 10.105], [11.405, 1.452, 1.893], [4.81, 11.465, 3.493], [11.692, 11.173, 5.982], [0.112, 2.787, 11.115], [10.313, 2.789, 4.009], [11.864, 0.101, 11.382], [7.356, 6.71, 9.347], [4.53, 1.818, 8.186], [9.409, 1.817, 9.658], [9.454, 11.236, 8.226], [7.393, 2.454, 7.177], [6.928, 12.125, 8.948], [10.947, 10.38, 1.215], [12.128, 0.354, 8.727], [6.857, 3.114, 2.057], [7.186, 9.251, 7.306], [8.817, 11.446, 11.451], [2.141, 10.261, 4.767], [6.608, 4.452, 2.055], [0.487, 4.199, 2.89], [4.368, 10.68, 8.328], [2.385, 0.417, 6.683], [10.41, 1.581, 6.719], [11.253, 9.754, 10.287], [7.077, 11.839, 5.843]], "Si": [[9.903, 8.784, 4.94], [3.148, 1.875, 9.534], [10.892, 12.133, 7.394], [8.179, 5.496, 10.68], [10.655, 7.201, 3.062], [4.529, 7.803, 2.837], [11.322, 1.45, 10.142], [2.127, 6.481, 5.386], [7.198, 5.809, 0.815], [2.715, 1.76, 5.335], [6.033, 2.462, 3.686], [11.27, 6.244, 8.266], [7.714, 11.102, 7.374], [8.272, 7.267, 2.349], [5.562, 7.508, 0.555], [9.685, 4.814, 7.325], [7.928, 8.526, 8.905], [12.11, 2.387, 3.423], [7.508, 10.145, 11.591], [6.081, 11.182, 1.938], [12.111, 2.418, 6.334], [1.204, 11.802, 5.436], [0.313, 1.426, 0.361], [4.075, 7.625, 8.414], [9.629, 1.356, 5.024], [3.63, 9.993, 3.806], [6.438, 4.021, 6.605], [8.032, 2.34, 0.791], [10.206, 9.528, 8.695], [11.227, 4.804, 1.772], [3.524, 5.759, 3.542], [3.03, 5.57, 7.439], [1.359, 1.298, 7.985], [5.69, 10.904, 9.684], [11.568, 9.312, 6.559], [8.664, 0.038, 9.692], [11.852, 4.569, 11.72], [10.353, 11.232, 4.578], [1.716, 3.614, 10.373], [5.406, 11.305, 5.415], [5.118, 11.543, 11.963], [8.327, 0.044, 1.076], [5.807, 7.674, 10.167], [4.138, 3.303, 6.936], [6.59, 7.174, 4.044], [1.179, 5.435, 8.92], [10.768, 4.157, 5.305], [7.09, 9.107, 1.381], [7.365, 1.407, 5.498], [10.513, 6.089, 10.495], [11.288, 8.677, 1.267], [2.706, 1.911, 1.43], [1.718, 8.915, 6.011], [9.242, 2.543, 7.836], [2.198, 4.312, 2.064], [2.686, 9.641, 8.473], [10.012, 2.819, 2.096], [11.677, 8.101, 11.168], [0.089, 5.563, 4.212], [0.409, 11.148, 9.947], [1.958, 5.232, 12.059], [7.792, 7.981, 6.005], [4.095, 0.055, 7.27], [7.597, 5.986, 7.501], [7.997, 2.914, 10.516], [6.395, 1.724, 8.64], [1.599, 7.071, 10.614], [4.052, 1.081, 3.399], [10.524, 11.846, 2.243], [3.896, 1.231, 11.704], [5.267, 9.384, 7.102], [10.646, 10.923, 11.693], [5.766, 4.881, 3.785]]}}, "structure_relaxed_by_dft": {"cubic_cell_side_angstrom": 12.195, "positions_angstrom": {"C": [[0.874, 1.584, 4.836], [6.771, 9.353, 10.097], [11.411, 1.458, 1.903], [4.826, 11.481, 3.492], [11.687, 11.189, 5.966], [0.129, 2.787, 11.095], [10.307, 2.807, 4.009], [11.896, 0.105, 11.372], [7.377, 6.696, 9.302], [4.524, 1.82, 8.197], [9.41, 1.824, 9.675], [9.448, 11.235, 8.224], [7.389, 2.467, 7.208], [6.94, 12.124, 8.934], [10.982, 10.412, 1.217], [12.113, 0.323, 8.722], [6.864, 3.113, 2.06], [7.19, 9.249, 7.292], [8.806, 11.433, 11.467], [2.135, 10.295, 4.74], [6.595, 4.457, 2.022], [0.478, 4.229, 2.942], [4.392, 10.685, 8.325], [2.382, 0.422, 6.689], [10.404, 1.589, 6.728], [11.241, 9.752, 10.28], [7.086, 11.842, 5.823]], "Si": [[9.936, 8.786, 4.947], [3.129, 1.853, 9.527], [10.875, 12.135, 7.387], [8.17, 5.47, 10.656], [10.708, 7.185, 3.088], [4.517, 7.818, 2.795], [11.327, 1.448, 10.123], [2.126, 6.503, 5.422], [7.189, 5.804, 0.792], [2.718, 1.776, 5.353], [6.062, 2.484, 3.711], [11.276, 6.259, 8.224], [7.72, 11.108, 7.363], [8.352, 7.271, 2.279], [5.524, 7.476, 0.5], [9.703, 4.789, 7.347], [7.97, 8.532, 8.878], [12.105, 2.412, 3.441], [7.553, 10.085, 11.597], [6.133, 11.171, 1.954], [12.097, 2.426, 6.358], [1.186, 11.834, 5.428], [0.325, 1.438, 0.369], [4.101, 7.645, 8.353], [9.622, 1.37, 5.028], [3.559, 10.042, 3.681], [6.424, 3.993, 6.663], [8.049, 2.338, 0.809], [10.24, 9.536, 8.655], [11.224, 4.845, 1.77], [3.53, 5.782, 3.57], [3.057, 5.576, 7.46], [1.336, 1.28, 8.0], [5.731, 10.906, 9.667], [11.587, 9.333, 6.574], [8.671, 0.036, 9.685], [11.877, 4.564, 11.739], [10.332, 11.277, 4.563], [1.741, 3.592, 10.352], [5.404, 11.314, 5.424], [5.14, 11.577, 11.962], [8.336, 0.033, 1.113], [5.815, 7.671, 10.114], [4.117, 3.311, 6.932], [6.638, 7.209, 3.985], [1.162, 5.354, 8.854], [10.772, 4.167, 5.325], [7.038, 9.054, 1.388], [7.363, 1.417, 5.52], [10.498, 6.07, 10.47], [11.187, 8.683, 1.317], [2.689, 1.91, 1.435], [1.731, 8.951, 6.034], [9.25, 2.549, 7.854], [2.197, 4.299, 2.155], [2.719, 9.648, 8.39], [10.028, 2.845, 2.085], [11.485, 8.119, 11.24], [0.09, 5.615, 4.272], [0.416, 11.129, 9.929], [2.095, 5.114, 12.134], [7.819, 8.01, 5.972], [4.094, 0.056, 7.257], [7.647, 5.996, 7.45], [7.988, 2.89, 10.546], [6.389, 1.717, 8.662], [1.138, 6.688, 10.816], [4.064, 1.113, 3.414], [10.554, 11.873, 2.266], [3.871, 1.218, 11.705], [5.281, 9.402, 7.083], [10.667, 10.928, 11.696], [5.774, 4.942, 3.728]]}}, "run_times": ["melt and quenches on learned NEPs in LAMMPS, and an anneal on PET-MAD-S 1.6, 6 runs (100 atoms): 4,053 to 4,363 s each on 4 vCPUs (AMD EPYC).", "r²SCAN+rVV10 relaxation in VASP, 6 runs (100 atoms): 582 to 1,621 s each on 16 vCPUs (AMD EPYC).", "r²SCAN response to a field in VASP, 3 runs (100 atoms): 1,654 to 2,777 s each on 16 vCPUs (AMD EPYC).", "r²SCAN+rVV10 force constants in VASP, 3 runs (100 atoms): 651 to 1,028 s each on 16 vCPUs (AMD EPYC).", "r²SCAN+rVV10 elastic constants in VASP, 6 runs (100 atoms): 803 to 2,615 s each on 16 vCPUs (AMD EPYC, Intel Xeon).", "HSE06 levels in VASP, 4 runs (100 atoms): 90 to 232 s each on 16 vCPUs (AMD EPYC).", "r²SCAN optical spectrum in VASP, 4 runs (100 atoms): 374 to 1,327 s each on 16 vCPUs (AMD EPYC, Intel Xeon).", "r²SCAN response to a field in VASP, with no result: 119 s on 16 vCPUs (AMD EPYC)."]}